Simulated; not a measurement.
{"formula": "Al4SbAs3", "space_group": "P-43m", "property": "barrier to an ion's migration", "of": {"ion": "Al", "charge": 3, "mechanism": "interstitial", "path": "the easiest"}, "method": {"name": "HSE06 in a supercell, on paths from nudged elastic bands in the learned potential PET-MAD", "program": "The DFT code, with UPET 0.3.1 and ASE 3.30 for the paths", "known_error": "In our tests on 21 barriers of charged defects in insulators, nearly all of them vacancies, HSE06 missed the measured one by 0.16 eV on average and was too low in 17, where r²SCAN missed by 0.13 eV; none of those had a charge of over 2, for which supercells err more."}, "notes": ["The barrier is the least energy, above the lowest form of one isolated interstitial, at which the hops that were found join into an endless path. The energy to make the interstitial, its binding to other defects, and zero-point motion are left out.", "The potential's own values and the hops' lengths come from structures that the learned potential PET-MAD relaxed and DFT didn't. The potential was trained on r²SCAN, and has no notion of charge.", "HSE06 samples the supercell's whole zone with one special k-point.", "The limiting hop is that of DFT's path, and needn't be the one that sets the potential's own barrier.", "Fixed settings of the search for hops, unless a run says otherwise: BFGS relaxes the defect's forms to 0.015 eV/Å or for 150 steps, whichever comes first. A band starts with 5 to 9 images between its ends, and has springs of 1 eV/Å² and the improved tangent. FIRE moves it to 0.3 eV/Å or for 25 steps, and then, with its top image climbing and looser limits for the others, to 0.04 eV/Å or for 80 steps. A band that passes a resting place is split there. A top image that hasn't settled is then moved on its own, by BFGS. A hop is given up if its ends relax to other places, if over 0.12 eV/Å is left on its top image, or if an atom jumps over 2.2 Å between images. In a larger cell BFGS relaxes each form and saddle to 0.01 eV/Å or for 110 steps, with a saddle kept from moving along its band. Any band still running 120 minutes into the search is stopped, and so is any relaxation at 180 minutes.", "Fixed settings of DFT's correction of a hop: it takes up to 10 quasi-Newton steps, which start from the potential's force constants and move no atom over 0.2 Å. They end once the next is predicted to change the energy by under 0.02 eV, or 0.06 after the last that is allowed, and that change is added. A saddle whose first forces reach 0.15 eV/Å (rms) is also tested by a step off it, if any step is left. HSE06 takes its own such steps after the semilocal functional's, from that one's geometry and force constants wherever it has settled the cell.", "The values leave out spin–orbit coupling.", "The remaining notes are on the crystal's structure and ground state.", "Without spin–orbit coupling, a narrow gap in r²SCAN+rVV10 of a compound of Sb, Te, Hg or Tl can be too wide as well as too narrow.", "With spin–orbit coupling a gap in r²SCAN+rVV10 is usually too narrow, so it needn't be nearer the real one than the gap without."], "caution": "Some of these results are doubtful; see the notes after them.", "values": {"barrier_eV": 0.8, "path_crosses_the_crystal": "in all three directions", "hops_calculated_in_DFT": [{"between": "form B and form A", "length_Å": 2.5, "direction": "along ⟨111⟩", "saddle_above_the_lowest_form_eV": 0.8}, {"between": "form A and form A", "atoms_move_by_Å": [2.54, 2.52], "saddle_above_the_lowest_form_eV": 0.95}], "energy_above_the_lowest_form_eV": {"form B": 0.0, "form A": 0.39}, "neighbours_of_the_moving_ion": {"at_the_limiting_saddle": "2 As at 2.40 Å, 1 Sb at 2.58 Å and 3 Al at 2.67 to 2.77 Å", "nearest_other_atom_there": "Sb at 3.71 Å", "nearest_As_there_had_they_not_moved": "2.36 Å"}, "by_the_learned_potential_alone": {"barrier_without_size_correction_eV": 0.83, "energies_along_the_limiting_hop_without_size_correction_eV": [0.09, 0.33, 0.74, 0.9, 0.59, 0.14, 0.0], "limiting_hop_bows_by_Å": 0.0}}, "structure": {"cell": {"a": 5.79}, "sites": [["Al", "4e", 0.2591, 0.2591, 0.2591], ["Sb", "1a", 0, 0, 0], ["As", "3c", 0, 0.5, 0.5]], "relaxed_in": "r²SCAN+rVV10", "starting_structure": "an ordered model of a disordered alloy, made by putting other elements into a structure from the Materials Project or the Crystallography Open Database and relaxing it with the learned potential PET-OMat"}, "ground_state": {"method": "r²SCAN+rVV10", "program": "dft", "energy_above_hull_meV_per_atom": 30, "magnetic_order": "none"}, "notes_on_the_results": {"notes": ["The supercell has 64 atoms and repeats every 11.6 Å, with the crystal's lattice held. The interstitial is made by adding Al³⁺, against a uniform background charge, so no polaron goes with it. A real interstitial may take a lower charge than that. The lattice is r²SCAN+rVV10's, and HSE06's own could give another barrier. Nothing is added to HSE06 for the dispersion forces that the ground state's method has. The potential has no notion of charge, so its own energies may be those of another charge.", "As the potential relaxes it in this supercell, without DFT, the interstitial can rest in several forms. Form A is at (0.00, 0.00, 0.50), with 4 Al at 2.69 Å, 4 As at 2.88 Å and 2 Sb at 2.96 Å. Form B, which is 0.09 eV higher, is at (0.25, 0.25, 0.75), with 3 As at 2.51 Å and 1 Sb at 2.64 Å. Form C, which is 0.59 eV higher, is at (0.50, 0.50, 0.50), with 4 Al at 2.60 Å and 6 As at 2.89 to 2.95 Å.", "The barrier isn't corrected for the strain between the defect and its periodic copies, which is often worth 0.1 eV. The potential's correction, from a cell of 256 atoms (20.1 Å), wasn't applied, since the potential is too far from HSE06 here.", "For comparison, r²SCAN+rVV10 by the DFT code puts the limiting saddle 0.79 eV above the same form of the interstitial, in the same supercell, where HSE06 has 0.80.", "On the interstitial and the saddle as r²SCAN+rVV10 had relaxed them, HSE06 found forces of 0.06 and 0.06 eV/Å (rms), so small that the gain from relaxing was only estimated.", "In the supercell the potential has 0.83 eV for the saddle that limits its own easiest path, and on the same structures, with no atom moved, a second potential, PET-OMat, has 0.68 eV.", "The search follows a limited number of forms and hops, and can miss a lower path. Of 4 candidate hops, 3 were followed to a saddle."]}, "run_times": {"this_property": ["HSE06 single point, 5 runs: from 7 s (8 atoms, 32 k-points) to 74 s (65 atoms, 1 k-point, charged cell) on 16 vCPUs (AMD EPYC), summing to 4.1 min.", "The learned potential PET-MAD, relaxations and nudged elastic bands for an interstitial's hops (65 atoms, at least 3 paths, minima and saddles relaxed again with 257 atoms): 1.7 min on 16 vCPUs (Intel Xeon).", "The learned potential PET-MAD, finite-difference Hessian to precondition DFT's steps, 4 runs (65 atoms): 37 to 50 s each on 4 vCPUs (Intel Xeon), summing to 2.8 min.", "r²SCAN+rVV10 single point, 13 runs (65 atoms, 1 k-point, charged cell): 14 to 22 s each on 4 vCPUs (AMD EPYC), summing to 3.9 min.", "Together these used 2.0 vCPU-hours."]}}